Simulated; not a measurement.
{"material": "amorphous SiO₂/largely crystalline HfO₂ with an oxide layer of Th, at 3.6×10¹⁴ cations/cm²", "family": "thinner and thicker dipole layers between amorphous silica and largely crystalline hafnia", "design": {"dopant": "Th", "codopant": null, "share": 50, "cations": 4}, "added_cations_1e14_per_cm2": {"Th": 3.63}, "method": "Learned potentials made this structure. NEP89 quenched the two films, and PET-MAD relaxed them, and then, with every mass set to 25 u, melted the middle of the stack at 5000 K, held it at 3200 K for 4.5 ps, cooled it to 1400 K in 9 ps and then to 100 K, and relaxed it. r²SCAN at 500 eV (PAW, Γ point, dipole correction) then relaxed it for up to 12 steps, towards 0.12 eV/Å. Atoms tagged 0 stayed where the potentials put them, and those tagged 2 moved as one body. The undoped stacks' and crystalline oxides' values were calculated beforehand in the DFT code, with the same PAW files. A threshold shift is the vacuum step of a blank, which is the same stack with a layer of HfO₂, less this stack's. The blank's layer has as many cations as this one. What HSE06 adds to the blank is taken from a blank with eight. No cell was tested for whether bonds still join the silica to the hafnia.", "check_against_measurements": "At this dose the method failed its check. With La, Al and Y, mean shifts from the blank were 0.165 V off, where predicting no shift gives 0.166, though the three came out in the measured order. From the stack with no layer, which wasn't the check's zero, they were 0.05 V off. The measured values were interpolated or scaled from other doses, and the other elements and quantities are unchecked at this one. No measured shift was compared for Th.", "limits": "There is no silicon channel, gate metal or fixed charge, and the layer was put at the interface by hand. The potentials have no explicit long-range electrostatics. PET-MAD's energies favour large dipoles more than r²SCAN's do, so it probably exaggerates differences between layers. The slab's free faces can set its gap. The melt's height is fixed by an assumed volume for each oxide, which the added thickness mostly repeats.", "note": "This is one small glass. Its step scatters from glass to glass by 0.6 to 1.2 V, depending on the layer, so only the mean of many is a prediction. A state's shares are as the DFT code divides it among the atoms, and another division would give other shares.", "zero_of_the_shifts": "The blank only adds HfO₂ to HfO₂, which should shift nothing, yet its vacuum step lies 0.21 ± 0.05 V from that of the stack with no layer, for an unknown cause. So the zero of these shifts is unsure by about that much, and those from the blank were mostly more negative than the measured ones.", "threshold_shift_of_all_cells_V": {"mean": -0.391, "standard_error": 0.071, "cells": 128, "mean_from_the_stack_with_no_layer": -0.178}, "r2SCAN": {"vacuum_step_hafnia_less_silica_eV": 0.408, "slab_gap_eV": 3.235, "highest_filled_state_shares": {"O": 0.95, "Si": 0.0, "Hf": 0.05, "Th": 0.0}, "lowest_empty_state_shares": {"O": 0.46, "Si": 0.22, "Hf": 0.0, "Th": 0.32}, "threshold_shift_V": -2.26, "largest_force_left_eV_per_angstrom": 0.052, "dopants": {"Th": {"effective_coordination_number": 4.95, "oxygen_bond_angstrom": 2.281, "share_of_its_oxygens_on_Si": 0.5, "share_of_its_oxygens_on_Hf": 0.56}}, "Si_O_Si_bridges": 41, "oxygens_on_one_Si": 14, "O_O_bonds": 0}, "structure_from_the_learned_potentials": {"cell_angstrom": [10.5, 10.5, 28.0], "elements": "O O O O Si O Si O O O O O Si O O Si Si Si O Si Si O O O Si O Si O O Si O O O Si O O O O O Si Si O O Si O O O O O Si Si O O O O O O Si Si O Si O O O Si Si O O Si O O Si O O Hf Hf O O O O O O O O O Hf Hf O Hf O Hf Hf Hf Hf O O Hf O Hf O O O O O O O O Hf Hf O Hf Hf Hf O O O Hf O O O O O O Hf O Hf O O O O O O Hf Hf O O O Hf O O O O Hf Hf Th O O O Th O O Th O O O Th", "tags": "101100001101111010111001000011101101111100010001011101000000111001010010112112121122211212111222212212111212222211222221211211111212212111122212111111111111", "positions_angstrom": [[2.949, 8.022, 10.09], [8.443, 6.073, 7.763], [7.601, 4.521, 9.856], [4.878, 9.466, 11.463], [9.724, 2.888, 8.244], [2.887, 0.908, 7.949], [4.263, 3.494, 6.917], [10.034, 6.24, 5.753], [10.363, 7.346, 14.052], [8.729, 0.709, 11.681], [4.219, 4.968, 6.25], [2.257, 5.425, 10.004], [3.217, 1.966, 9.288], [4.758, 6.185, 10.537], [0.835, 4.37, 11.981], [7.697, 0.242, 5.774], [1.464, 7.507, 13.949], [8.454, 5.959, 6.13], [6.823, 2.143, 10.58], [3.562, 5.53, 18.138], [4.795, 5.318, 12.001], [3.634, 6.554, 8.112], [2.22, 6.694, 5.947], [10.469, 1.58, 13.507], [1.938, 1.7, 6.862], [7.77, 4.581, 5.54], [6.352, 8.117, 6.034], [4.83, 7.526, 5.89], [9.213, 6.395, 10.474], [7.998, 1.068, 10.283], [8.533, 3.312, 12.192], [3.028, 2.708, 6.161], [8.897, 8.729, 8.841], [8.841, 5.445, 9.242], [8.655, 2.882, 7.057], [9.114, 1.771, 9.32], [2.144, 6.082, 14.392], [3.467, 4.399, 12.03], [2.12, 2.769, 10.232], [8.973, 1.778, 12.93], [7.491, 9.409, 8.417], [9.236, 10.458, 5.331], [0.541, 7.594, 7.848], [1.868, 8.667, 11.1], [6.641, 9.567, 5.302], [3.904, 3.24, 8.509], [10.012, 4.357, 8.879], [7.145, 10.176, 9.833], [6.643, 8.289, 7.617], [3.372, 6.523, 9.673], [7.243, 3.6, 11.145], [3.934, 0.815, 13.247], [7.672, 0.173, 7.408], [0.608, 9.072, 10.162], [0.144, 10.117, 7.615], [0.609, 8.67, 5.447], [5.844, 3.1, 6.746], [0.024, 8.908, 8.696], [0.727, 7.261, 6.248], [7.322, 1.73, 5.222], [2.124, 4.19, 11.072], [0.079, 3.406, 17.026], [6.056, 4.294, 11.962], [1.306, 0.767, 5.69], [0.179, 10.134, 5.985], [3.88, 0.196, 11.742], [0.671, 2.4, 7.663], [7.842, 1.518, 14.04], [3.73, 6.478, 6.514], [7.495, 7.1, 5.488], [4.037, 1.132, 10.398], [7.357, 3.101, 6.128], [7.898, 8.79, 15.595], [2.947, 4.162, 17.337], [7.351, 7.175, 22.35], [6.27, 0.204, 18.662], [4.744, 9.231, 18.955], [8.499, 1.926, 22.778], [7.496, 9.178, 18.665], [8.825, 3.677, 20.965], [2.603, 0.188, 16.734], [10.242, 9.017, 19.096], [3.248, 5.422, 22.775], [0.851, 3.673, 20.772], [0.812, 8.925, 22.73], [8.874, 9.188, 17.351], [3.893, 8.887, 17.214], [8.5, 8.924, 22.778], [1.161, 3.817, 18.725], [6.099, 3.678, 20.765], [6.733, 7.354, 14.774], [6.242, 3.517, 18.559], [0.732, 7.127, 18.628], [7.351, 3.676, 22.351], [3.254, 8.929, 22.774], [6.058, 8.927, 22.719], [4.69, 8.928, 21.245], [4.856, 1.946, 19.076], [9.942, 8.926, 21.256], [3.254, 1.926, 22.774], [0.965, 5.821, 16.93], [3.57, 3.676, 20.957], [2.184, 1.961, 18.611], [2.282, 5.634, 19.164], [2.33, 10.08, 11.756], [3.575, 7.176, 20.965], [5.14, 6.536, 13.009], [4.69, 1.928, 21.244], [7.354, 0.174, 22.351], [0.81, 1.927, 22.733], [9.942, 1.927, 21.257], [2.104, 3.674, 22.355], [1.175, 0.099, 18.556], [2.458, 2.586, 15.393], [8.823, 7.179, 20.96], [6.054, 5.426, 22.722], [2.104, 7.176, 22.355], [6.101, 7.174, 20.763], [0.853, 7.178, 20.771], [5.392, 3.068, 16.847], [3.574, 0.178, 20.958], [6.633, 9.056, 13.373], [7.69, 5.951, 15.708], [2.108, 0.175, 22.356], [10.146, 4.676, 14.878], [9.005, 2.062, 17.629], [7.469, 1.897, 18.986], [10.231, 1.944, 19.168], [2.042, 8.705, 18.223], [0.806, 5.43, 22.723], [1.608, 7.587, 12.267], [8.496, 5.428, 22.774], [4.688, 5.425, 21.247], [1.564, 4.544, 15.53], [6.058, 1.928, 22.718], [7.701, 6.774, 12.941], [10.159, 5.302, 19.094], [3.697, 2.028, 17.218], [5.246, 8.5, 15.659], [8.827, 0.176, 20.965], [0.852, 0.175, 20.775], [6.102, 0.175, 20.765], [9.302, 5.329, 16.718], [9.938, 5.429, 21.25], [9.689, 5.69, 12.76], [8.056, 3.933, 17.586], [5.057, 0.348, 16.919], [7.736, 0.587, 16.868], [6.433, 0.12, 15.029], [9.525, 7.267, 17.385], [3.776, 6.83, 17.258], [6.44, 8.024, 11.563], [10.279, 0.291, 17.107], [1.993, 8.889, 14.595], [4.896, 5.105, 18.966], [1.852, 0.642, 14.443]]}, "structure_after_r2SCAN": {"cell_angstrom": [10.5, 10.5, 28.0], "elements": "O O O O Si O Si O O O O O Si O O Si Si Si O Si Si O O O Si O Si O O Si O O O Si O O O O O Si Si O O Si O O O O O Si Si O O O O O O Si Si O Si O O O Si Si O O Si O O Si O O Hf Hf O O O O O O O O O Hf Hf O Hf O Hf Hf Hf Hf O O Hf O Hf O O O O O O O O Hf Hf O Hf Hf Hf O O O Hf O O O O O O Hf O Hf O O O O O O Hf Hf O O O Hf O O O O Hf Hf Th O O O Th O O Th O O O Th", "tags": "101100001101111010111001000011101101111100010001011101000000111001010010112112121122211212111222212212111212222211222221211211111212212111122212111111111111", "positions_angstrom": [[2.778, 7.978, 9.967], [8.443, 6.073, 7.763], [7.585, 4.656, 9.857], [4.779, 9.287, 11.106], [9.724, 2.888, 8.244], [2.887, 0.908, 7.949], [4.263, 3.494, 6.917], [10.034, 6.24, 5.753], [10.364, 7.529, 14.005], [8.649, 0.77, 11.666], [4.219, 4.968, 6.25], [2.19, 5.355, 9.948], [3.233, 1.951, 9.277], [4.651, 6.153, 10.514], [0.776, 4.298, 11.925], [7.697, 0.242, 5.774], [1.472, 7.514, 13.903], [8.454, 5.959, 6.13], [6.814, 2.211, 10.438], [3.336, 5.556, 17.7], [4.725, 5.274, 11.974], [3.634, 6.554, 8.112], [2.22, 6.694, 5.947], [10.416, 1.658, 13.389], [1.938, 1.7, 6.862], [7.77, 4.581, 5.54], [6.352, 8.117, 6.034], [4.83, 7.526, 5.89], [9.3, 6.507, 10.345], [7.98, 1.104, 10.246], [8.517, 3.378, 12.074], [3.028, 2.708, 6.161], [8.891, 8.725, 8.808], [8.872, 5.475, 9.219], [8.655, 2.882, 7.057], [9.136, 1.761, 9.3], [2.001, 5.989, 14.122], [3.415, 4.336, 11.988], [2.111, 2.7, 10.219], [8.908, 1.892, 12.872], [7.491, 9.409, 8.417], [9.236, 10.458, 5.331], [0.541, 7.594, 7.848], [1.829, 8.694, 11.041], [6.641, 9.567, 5.302], [3.904, 3.24, 8.509], [10.012, 4.357, 8.879], [7.148, 10.193, 9.811], [6.643, 8.289, 7.617], [3.278, 6.485, 9.649], [7.218, 3.647, 11.08], [4.15, 0.629, 13.109], [7.672, 0.173, 7.408], [0.537, 9.148, 10.173], [0.144, 10.117, 7.615], [0.609, 8.67, 5.447], [5.844, 3.1, 6.746], [0.024, 8.908, 8.696], [0.727, 7.261, 6.248], [7.322, 1.73, 5.222], [2.072, 4.132, 11.038], [-0.099, 3.389, 16.59], [5.987, 4.265, 11.881], [1.306, 0.767, 5.69], [0.179, 10.134, 5.985], [3.968, 0.079, 11.598], [0.671, 2.4, 7.663], [7.789, 1.691, 13.988], [3.73, 6.478, 6.514], [7.495, 7.1, 5.488], [4.11, 1.134, 10.346], [7.357, 3.101, 6.128], [7.74, 8.812, 15.192], [2.738, 4.178, 16.91], [7.087, 7.209, 21.899], [6.045, 0.185, 18.227], [4.473, 9.275, 18.486], [8.234, 1.959, 22.327], [7.247, 9.146, 18.255], [8.561, 3.71, 20.514], [2.363, 0.261, 16.389], [10.012, 9.073, 18.667], [2.984, 5.455, 22.324], [0.587, 3.706, 20.321], [0.548, 8.958, 22.28], [8.655, 9.2, 16.96], [3.631, 8.899, 16.736], [8.236, 8.957, 22.327], [0.946, 3.841, 18.314], [5.835, 3.711, 20.314], [6.544, 7.338, 14.5], [6.048, 3.553, 18.143], [0.541, 7.173, 18.2], [7.087, 3.709, 21.9], [2.99, 8.962, 22.323], [5.794, 8.96, 22.268], [4.426, 8.961, 20.794], [4.636, 1.98, 18.642], [9.678, 8.959, 20.805], [2.989, 1.959, 22.323], [0.771, 5.79, 16.55], [3.306, 3.709, 20.506], [1.96, 2.012, 18.217], [2.067, 5.655, 18.743], [2.358, 10.1, 11.668], [3.31, 7.21, 20.514], [5.086, 6.48, 12.968], [4.426, 1.961, 20.793], [7.09, 0.208, 21.9], [0.545, 1.96, 22.282], [9.678, 1.96, 20.806], [1.84, 3.708, 21.904], [0.925, 0.152, 18.142], [2.345, 2.555, 14.978], [8.559, 7.212, 20.509], [5.789, 5.46, 22.271], [1.84, 7.209, 21.904], [5.836, 7.208, 20.312], [0.588, 7.212, 20.32], [5.186, 3.133, 16.439], [3.309, 0.212, 20.507], [6.501, 9.043, 13.008], [7.447, 5.984, 15.505], [1.844, 0.208, 21.905], [9.903, 4.734, 14.538], [8.756, 2.054, 17.182], [7.234, 1.907, 18.552], [9.987, 1.943, 18.711], [1.799, 8.739, 17.778], [0.542, 5.463, 22.272], [1.56, 7.637, 12.207], [8.232, 5.462, 22.323], [4.423, 5.458, 20.796], [1.334, 4.432, 15.195], [5.794, 1.962, 22.267], [7.674, 6.759, 12.706], [9.905, 5.312, 18.633], [3.53, 2.072, 16.859], [5.105, 8.539, 15.311], [8.562, 0.209, 20.514], [0.588, 0.208, 20.324], [5.837, 0.208, 20.314], [9.107, 5.355, 16.421], [9.674, 5.462, 20.799], [9.748, 5.862, 12.607], [7.859, 3.918, 17.186], [4.818, 0.391, 16.45], [7.49, 0.544, 16.522], [6.24, 0.13, 14.634], [9.357, 7.304, 16.987], [3.535, 6.852, 16.809], [6.448, 7.915, 11.292], [10.075, 0.306, 16.638], [2.195, 8.779, 14.593], [4.667, 5.137, 18.523], [1.736, 0.591, 14.227]]}, "run_times": ["melt and quench of 2 cells with the learned potential PET-MAD, 64 runs (156 atoms): 2,173 to 4,870 s each on 4 vCPUs (AMD EPYC, Intel Xeon).", "r²SCAN relaxation, 128 runs (156 atoms): 116 to 802 s each on 16 vCPUs (AMD EPYC, Intel Xeon).", "HSE06 single point, 4 runs (156 atoms): 356 to 681 s each on 16 vCPUs (AMD EPYC, Intel Xeon)."]}